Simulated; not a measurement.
{"formula": "Cs2PuTa3O12", "space_group": "R-3m", "property": "relaxed structure and formation energy", "method": {"name": "r²SCAN", "program": "dft", "known_error": "On compounds of Pa to Cm in our tests, with or without rVV10, it missed over 50 measured formation enthalpies by 0.07 to 0.08 eV per atom and 147 volumes by 2.2% on average."}, "notes": ["A learned potential took the relaxation's first steps, and DFT finished it. No distortion of lower symmetry was looked for, except any that an order of spins or orbitals brings, so the crystal may be unstable against one.", "The values with spin–orbit coupling rest on a further run, with no atom moved and the spins started along c. All the others leave it out. With Pa to Cm we haven't tested the coupling's effect on the formation energy against measurement, and it can differ much between functionals and between programs.", "The hull is built from a list of measured and predicted phases of these elements, in the same method. Most of those were relaxed by a learned potential and then loosely by DFT, which in a few left the potential's cell as it was.", "In our tests the cohesive energies of 22 transition metals missed by 0.4 eV per atom on average, and a compound carries its elements' errors in proportion.", "In our tests the cohesive energies of Th to Cm missed by up to 1 eV per atom.", "The density takes Pu's mass number as 244.", "A label such as O1 counts that element's sites, in the structure's order.", "The formation energy is relative to bcc Cs, distorted δ-Pu (not its usual form, antiferromagnetic in r²SCAN, unlike the real metal), bcc Ta and O₂ molecules.", "Our list of phases has no other structure of this formula, so none was compared.", "A partly filled 5f shell has several states in r²SCAN, and a calculation can end in one that is up to 0.1 eV per atom above the lowest, with another gap and another ranking of the magnetic orders.", "The moments on plutonium are the spins alone, without the orbital moment, which opposes the spin and is usually as large or larger. The real moments on plutonium, and their order, may be quite different, or they may vanish.", "Plutonium has no stable isotope, so this crystal is radioactive.", "Its gap is called direct or indirect in the zone of the magnetic cell, which is twice as large as the crystal's primitive cell and folds its bands. r²SCAN puts the filled 5f levels of plutonium too high and the empty ones too low, so the real gap may be much wider than r²SCAN's, as it was by 1.5 to 2 eV in our tests of three dioxides.", "With spin–orbit coupling a gap in r²SCAN is usually too narrow, so it needn't be nearer the real one than the gap without.", "r²SCAN can choose the wrong magnetic order, or give one to a crystal that really has none."], "caution": "Some of these results are doubtful; see the notes after them.", "values": {"formation_energy_eV_per_atom": -2.819, "energy_above_hull_meV_per_atom": 16, "cohesive_energy_eV_per_atom": 6.29, "band_gap_eV": 1.36, "gap_is_direct": false, "least_direct_gap_eV": 1.46, "density_g_per_cm3": 6.99, "volume_Å3_per_atom": 16.43, "magnetic_order": "antiferromagnetic", "kind_of_order_is_decided_in_this_method": true, "net_moment_μB_per_formula_unit": 0.0, "formation_energy_with_spin_orbit_eV_per_atom": -2.854, "band_gap_with_spin_orbit_eV": 1.21, "dimensions_of_bonding": 3, "is_polar": false, "nearest_neighbours_Å": {"Ta–O": 1.96, "Pu–O": 2.0, "Cs–O": 3.24}, "neighbours": {"Cs": "15 O at 3.24 to 3.74 Å [3 more O at 4.05 Å]", "Pu": "6 O at 2.00 Å [PuO₆ octahedron]", "Ta": "6 O (4 at 1.96 and 2 at 2.03 Å) [TaO₆ octahedron]", "O1": "2 Ta at 1.96 Å (142° apart) and 2 Cs at 3.24 and 3.67 Å", "O2": "1 Pu at 2.00 Å, 1 Ta at 2.03 Å and 3 Cs (1 at 3.38 and 2 at 3.74 Å)"}, "shortest_distances_of_other_pairs_Å": {"Ta–Ta": 3.7, "Pu–Ta": 3.78}, "lowest_mixture_of_other_formulas": [{"formula": "Cs3Ta5O14", "space_group": "Pbam", "share_of_atoms": 0.524, "formation_energy_eV_per_atom": -2.985, "structure_is_from": "the Materials Project"}, {"formula": "CsPuO4", "space_group": "P2_1/c", "share_of_atoms": 0.238, "formation_energy_eV_per_atom": -2.418, "structure_is_by_analogy": true}, {"formula": "PuTa3O10", "space_group": "Fddd", "share_of_atoms": 0.222, "formation_energy_eV_per_atom": -3.127, "structure_is_by_analogy": true}, {"formula": "O2", "space_group": "C2/m", "share_of_atoms": 0.016, "formation_energy_eV_per_atom": -0.028, "structure_is_from": "the Materials Project"}], "energy_above_that_mixture_meV_per_atom": 16}, "structure": {"cell": {"a": 7.407, "c": 18.676}, "sites": [["Cs", "6c", 0, 0, 0.3843], ["Pu", "3a", 0, 0, 0], ["Ta", "9d", 0.5, 0, 0.5], ["O", "18h", 0.1244, 0.8756, 0.1852], ["O", "18h", 0.127, 0.873, 0.9384]], "relaxed_in": "r²SCAN", "before_relaxation": {"source": "a calculated one from the Alexandria database", "space_group": "R-3m", "cell": {"a": 7.484, "c": 18.887}, "sites": [["Cs", "6c", 0, 0, 0.3845], ["Pu", "3a", 0, 0, 0], ["Ta", "9d", 0.5, 0, 0.5], ["O", "18h", 0.1242, 0.8758, 0.185], ["O", "18h", 0.1267, 0.8733, 0.938]]}}, "notes_on_the_results": {"notes": ["Through its 6 O, Pu shares corners with 6 Ta. Through its 6 O, Ta shares corners with 2 Pu and 4 Ta (Ta–O–Ta 142°). That count leaves out Cs.", "The spins lie 7.4 Å or more apart and hardly couple, so they would be paramagnetic at all but the lowest temperatures.", "Its band edges weren't searched for again with spin–orbit coupling, so its gap with that may be too wide."]}, "run_times": {"relaxation_and_ground_state": ["The learned potential PET-OMat, first guess at the structure, which DFT may not use (18 atoms): 6 s on 4 vCPUs (AMD EPYC).", "r²SCAN single point, 5 runs (18 atoms): from 9 s (3×3×3 k-mesh, light settings) to 32 s (4×4×4 k-mesh, spin-polarised, light settings) on 4 vCPUs (Intel Xeon), summing to 2.0 min.", "r²SCAN single point, 10 runs (spin-polarised): from 11 s (18 atoms, 5×5×5 k-mesh) to 89 s (36 atoms, 32 k-points, light settings) on 16 vCPUs, summing to 5.5 min.", "r²SCAN relaxation (18 atoms, 3×3×3 k-mesh, spin-polarised, 4 steps): 41 s on 16 vCPUs (Intel Xeon).", "r²SCAN single point with band energies, 3 runs (36 atoms, spin-polarised): from 35 s (64 k-points, bands at 17 k-points) to 64 s (64 k-points, bands at 27 k-points) on 16 vCPUs, summing to 2.2 min.", "r²SCAN+SOC single point with band energies (36 atoms, 16 k-points, bands at 9 k-points): 5.5 min on 16 vCPUs (Intel Xeon).", "Together these used 3.9 vCPU-hours."]}}